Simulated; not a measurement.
{"molecule": "CrCpF", "what": "How (cyclopentadienyl)fluorochromium ionises, takes up an electron and breaks into ions, in the gas", "formula": "C5H5CrF", "ligands": {"Cp": "cyclopentadienyl"}, "about": "Each species is calculated as one molecule in vacuum, in its lowest form found. Molecules are chosen to fill series, and some have never been made.", "series": ["The ions of MCpF, in the gas", "The ions of CrCpX, in the gas", "The ions of CrCp₂₋ₙFₙ, in the gas", "Ions by the loss of Cp from MCpF, in the gas", "Ions by the loss of Cp from CrCpX, in the gas", "Ions by the loss of F from MCpF, in the gas", "Ions by the loss of X from CrCpX, in the gas"], "method": {"program": "PySCF 2.15.1, with density fitting. Our own code converges most of its orbitals, by direct minimisation, moves the atoms, and does some of its sums in a faster order.", "structures": "Relaxed in ωB97X-D3(BJ) and def2-TZVP (def2-SVP on C and H past 12 atoms), with core potentials beyond Kr, and with diffuse s and p functions for an anion. Differences of its forces gave the harmonic vibrations. Hirshfeld's charges and spins rest on spherical, spin-restricted Hartree–Fock atoms in their ground configurations, with fractional fillings.", "search": "A neutral's shapes, conformers and spins were searched with the learned potential OrbMol-v2, and then with DFT. Each ion was relaxed in its likely spins, first in def2-SVP, from the neutral's structure, from forms that the potential proposed and, with up to 8 atoms, from stretched and bent ones. It's the lowest form that any start reached, even if its bonds changed. Other isomers weren't searched for, and may lie lower.", "energies": "Differences of single points on those structures, with all electrons and scalar relativity (X2C), in x2c-TZVPPall with diffuse s, p and d functions (on H, x2c-TZVPall with a diffuse s). Each electronic state is the lowest found in ωB97X-D3(BJ), and the other methods start from it. Open shells are unrestricted, and so is a singlet where that was found to lower it. The main method is ωB97M-V, whose VV10 term is added after convergence, and B2GP-PLYP is a double hybrid. Each species has the spin that is lowest in ωB97M-V, unless all three other functionals put another lower. PBE0, and r²SCAN more so, tend to spread a hole or an extra electron too widely, which makes such ions too stable. An anion counts only if it holds its electron, in ωB97M-V and at its own structure, since the energy of one that doesn't depends on the basis.", "CCSD(T)": "On BHandHLYP's determinant of the same state, in x2c-QZVPPall with diffuse s to f functions (on H, x2c-TZVPPall with diffuse s and p). The empty orbitals are cut to the natural ones with fillings over about 10⁻⁴, and MP2 adds the rest. The valence is correlated, with the outer core of groups 1 to 12 and the filled d shell of groups 13 and 14. It isn't extrapolated to a complete basis.", "shared_terms": "Every method's value includes the same spin–orbit shift, from two-component X2C with Boettger's screening, in a split-valence basis, with 30% exact and 70% non-collinear Slater exchange, whose spin part is scaled where a transition metal's spin would otherwise change. In tests that scaling itself lowered a state by up to 0.14 eV (2% of an ionisation energy), and which states had it isn't recorded. The shift can also miss much of a degenerate level's lowering, which matters most in small radicals of heavy metals. Adiabatic values and thresholds are for 0 K, with the same unscaled zero-point energies. Vertical ones have none. An affinity is positive where the anion lies below the neutral.", "neutrals_whose_search_was_refined_in_PBE0-D3(BJ)_in_dft": ["CrCpF", "CrF", "Cp", "CrCp"]}, "checks_against_measurements": ["On 24 measured vertical ionisation energies of transition metals' compounds (d⁰ and d¹⁰ halides and oxides, metallocenes and two carbonyls), ωB97M-V is off by a mean of 0.22 eV (2.3%), which passes the limit of 5% that was set beforehand, as do its trends. It had no case like this one, so this counts as unchecked.", "On 23 measured adiabatic ionisation energies of transition metals' compounds (small oxides, carbonyls, Cp compounds and three monofluorides), ωB97M-V is off by a mean of 0.22 eV (2.9%), which passes the limit of 5% that was set beforehand, as do its trends. It had no case like this one, so this counts as unchecked.", "On 36 measured adiabatic electron affinities of transition metals' compounds (mostly oxides and carbonyls, with only two halides), ωB97M-V is off by a mean of 0.20 eV (9.8%), which passes the limit of 12% that was set beforehand, as do its trends. It had no case like this one, so this counts as unchecked.", "On 14 measured vertical detachment energies (two thirds of them of metal halides' closed-shell anions), ωB97M-V is off by a mean of 0.13 eV (2.7%), but that is too few to judge. It gave no value for 1 more. Its mean signed error is -2.0%, and its largest is 0.22 eV. Its differences between related molecules are 17% off, and 5 of the 5 that are clearly not zero have the right sign. The other methods' mean errors are PBE0-D3(BJ) 11.1% on 14, r²SCAN-D4 15.0% on 14, B2GP-PLYP-D3(BJ) 5.4% on 14, CCSD(T) 1.2% on 14.", "On 16 measured thresholds of dissociative ionisation (of halomethanes, three hydrides and three carbonyls), ωB97M-V is off by a mean of 0.25 eV (2.1%), which passes the limit of 3% that was set beforehand, as do its trends. It had no case like this one, so this counts as unchecked.", "Vertical affinities and the other thresholds have no check of their own."], "check_of_the_search": "120 of these molecules, of up to 25 atoms, were drawn at random and calculated again from other starts, with twice the search. Of 63 main-group ones, 59 kept their ionisation energies and adiabatic affinity within 0.05 eV (about 0.5% of an ionisation energy), and in 1 a value changed by over 0.2 eV or only one search found the ion. Of 57 with a transition metal, 54 kept their ionisation energies and adiabatic affinity within 0.05 eV (about 0.5% of an ionisation energy), and in none a value changed by over 0.2 eV or only one search found the ion.", "check_in_a_second_code": "Psi4 1.11 repeated ωB97M-V's single points for 56 small molecules drawn at random, from its own first guess and with no search for the electronic state. Of 99 adiabatic ionisation energies and affinities, 88 agree within 0.02 eV (about 0.2% of an ionisation energy, or 1% of an affinity), and 9 differ by over 0.1 eV. In 8 of those Psi4's total energies are the higher, as they would be if it stopped in a higher state. The median difference is 0.3 meV. ", "doubts": ["Some of these results are doubtful; see the notes after them."], "ionisation": {"vertical_ionisation_energy": {"eV": {"ωB97M-V": 7.36, "PBE0-D3(BJ)": 7.23, "r²SCAN-D4": 6.96, "B2GP-PLYP-D3(BJ)": 7.3, "CCSD(T)": 7.25}, "agreement": "They agree on its sign, and span 0.40 eV (5% of ωB97M-V's).", "of_which_eV": {"spin–orbit": 0.0}}, "adiabatic_ionisation_energy": {"eV": {"ωB97M-V": 7.11, "PBE0-D3(BJ)": 6.98, "r²SCAN-D4": 6.75, "B2GP-PLYP-D3(BJ)": 6.97, "CCSD(T)": 6.97}, "agreement": "They agree on its sign, and span 0.36 eV (5% of ωB97M-V's).", "of_which_eV": {"zero-point": 0.06, "spin–orbit": 0.0}}, "the_ion's_relaxation_from_the_neutral's_structure_in_ωB97M-V_eV": -0.31, "the_orbital_that_is_emptied_in_ωB97M-V": {"percent_on": {"Cr 3d": 52, "C 2p": 38, "F 2p": 6}, "rms_radius_Å": 1.6, "without_that_electron_it_is_a": "quartet"}}, "attachment": {"vertical_electron_affinity": {"eV": {"ωB97M-V": 0.41, "PBE0-D3(BJ)": 0.53, "r²SCAN-D4": 0.67, "B2GP-PLYP-D3(BJ)": 0.42, "CCSD(T)": 0.53}, "agreement": "They agree on its sign, and span 0.26 eV (63% of ωB97M-V's).", "of_which_eV": {"spin–orbit": 0.0}}, "adiabatic_electron_affinity": {"eV": {"ωB97M-V": 0.81, "PBE0-D3(BJ)": 0.9, "r²SCAN-D4": 0.98, "B2GP-PLYP-D3(BJ)": 0.9, "CCSD(T)": 0.85}, "agreement": "They agree on its sign, and span 0.17 eV (21% of ωB97M-V's).", "of_which_eV": {"zero-point": 0.06, "spin–orbit": 0.0}}, "anion's_vertical_detachment_energy": {"eV": {"ωB97M-V": 1.38, "PBE0-D3(BJ)": 1.5, "r²SCAN-D4": 1.62, "B2GP-PLYP-D3(BJ)": 1.42, "CCSD(T)": 1.48}, "agreement": "They agree on its sign, and span 0.24 eV (17% of ωB97M-V's).", "of_which_eV": {"spin–orbit": 0.0}}, "the_ion's_relaxation_from_the_neutral's_structure_in_ωB97M-V_eV": -0.34, "the_extra_electron's_orbital_in_the_relaxed_anion_in_ωB97M-V": {"percent_on": {"Cr 3d": 52, "Cr 4s": 34, "C 2p": 9}, "rms_radius_Å": 1.7, "without_that_electron_it_is_a": "quintet"}}, "breaking": {"a_threshold_is": "The least energy that an electron has to bring, for two parts at rest in their lowest forms. An ion can appear later than that, since no barrier or rate of breaking is calculated, and attachment happens only at the molecule's resonances, which aren't calculated either. A negative threshold means that the step gives out energy. To break a bond into neutrals or an ion pair, an electron usually has to excite the molecule first, which can take several eV more than the energy given. Only the breaks that are listed were calculated, and another, such as one within a ligand or the loss of H2 or HX, may need less.", "breaks": [{"parts": [{"species": "CrF", "name": "chromium monofluoride", "spins": {"CrF": "sextet", "CrF⁺": "quintet", "CrF⁻": "quintet"}, "in_ωB97M-V_eV": {"adiabatic ionisation energy": 7.99, "adiabatic electron affinity": 0.91}}, {"species": "Cp", "name": "cyclopentadienyl radical", "spins": {"Cp": "doublet", "Cp⁺": "triplet", "Cp⁻": "singlet"}, "in_ωB97M-V_eV": {"adiabatic ionisation energy": 8.32, "adiabatic electron affinity": 1.78}}], "thresholds": [{"bond dissociation energy at 0 K": "CrCpF → CrF + Cp", "eV": {"ωB97M-V": 3.21, "PBE0-D3(BJ)": 3.08, "r²SCAN-D4": 2.99, "B2GP-PLYP-D3(BJ)": 3.29, "CCSD(T)": 3.43}, "agreement": "They agree on its sign, and span 0.44 eV (14% of ωB97M-V's).", "of_which_eV": {"zero-point": -0.15, "spin–orbit": 0.0}}, {"dissociative ionisation": "e⁻ + CrCpF → CrF⁺ + Cp + 2 e⁻", "eV": {"ωB97M-V": 11.19, "PBE0-D3(BJ)": 11.24, "r²SCAN-D4": 11.34, "B2GP-PLYP-D3(BJ)": 11.21, "CCSD(T)": 11.43}, "agreement": "They agree on its sign, and span 0.24 eV (2% of ωB97M-V's).", "of_which_eV": {"zero-point": -0.14, "spin–orbit": 0.0}, "dissociation_energy_of_CrCpF⁺_into_these_in_ωB97M-V_eV": 4.09}, {"dissociative ionisation": "e⁻ + CrCpF → CrF + Cp⁺ + 2 e⁻", "eV": {"ωB97M-V": 11.53, "PBE0-D3(BJ)": 11.33, "r²SCAN-D4": 11.18, "B2GP-PLYP-D3(BJ)": 11.47, "CCSD(T)": 11.82}, "agreement": "They agree on its sign, and span 0.64 eV (6% of ωB97M-V's).", "of_which_eV": {"zero-point": -0.07, "spin–orbit": 0.0}, "dissociation_energy_of_CrCpF⁺_into_these_in_ωB97M-V_eV": 4.42}, {"dissociative attachment": "e⁻ + CrCpF → CrF⁻ + Cp", "eV": {"ωB97M-V": 2.3, "PBE0-D3(BJ)": 2.35, "r²SCAN-D4": 2.32, "B2GP-PLYP-D3(BJ)": 2.42, "CCSD(T)": 2.46}, "agreement": "They agree on its sign, and span 0.16 eV (7% of ωB97M-V's).", "of_which_eV": {"zero-point": -0.16, "spin–orbit": 0.0}, "dissociation_energy_of_CrCpF⁻_into_these_in_ωB97M-V_eV": 3.11}, {"dissociative attachment": "e⁻ + CrCpF → CrF + Cp⁻", "eV": {"ωB97M-V": 1.43, "PBE0-D3(BJ)": 1.35, "r²SCAN-D4": 1.3, "B2GP-PLYP-D3(BJ)": 1.45, "CCSD(T)": 1.62}, "agreement": "They agree on its sign, and span 0.32 eV (22% of ωB97M-V's).", "of_which_eV": {"zero-point": -0.15, "spin–orbit": 0.0}, "dissociation_energy_of_CrCpF⁻_into_these_in_ωB97M-V_eV": 2.24}, {"ion pair": "e⁻ + CrCpF → CrF⁺ + Cp⁻ + e⁻", "eV": {"ωB97M-V": 9.41, "PBE0-D3(BJ)": 9.51, "r²SCAN-D4": 9.65, "B2GP-PLYP-D3(BJ)": 9.38, "CCSD(T)": 9.62}, "agreement": "They agree on its sign, and span 0.27 eV (3% of ωB97M-V's).", "of_which_eV": {"zero-point": -0.14, "spin–orbit": 0.0}}]}, {"parts": [{"species": "CrCp", "name": "(cyclopentadienyl)chromium", "spins": {"CrCp": "sextet", "CrCp⁺": "quintet", "CrCp⁻": "septet"}, "in_ωB97M-V_eV": {"adiabatic ionisation energy": 6.26, "adiabatic electron affinity": 0.79}}, {"species": "F", "name": "fluorine atom", "spins": {"F": "doublet", "F⁺": "triplet", "F⁻": "singlet"}, "in_ωB97M-V_eV": {"adiabatic ionisation energy": 17.43, "adiabatic electron affinity": 3.34}}], "thresholds": [{"bond dissociation energy at 0 K": "CrCpF → CrCp + F", "eV": {"ωB97M-V": 5.67, "PBE0-D3(BJ)": 5.57, "r²SCAN-D4": 5.73, "B2GP-PLYP-D3(BJ)": 5.6, "CCSD(T)": 5.83}, "agreement": "They agree on its sign, and span 0.26 eV (5% of ωB97M-V's).", "of_which_eV": {"zero-point": -0.07, "spin–orbit": -0.01}}, {"dissociative ionisation": "e⁻ + CrCpF → CrCp⁺ + F + 2 e⁻", "eV": {"ωB97M-V": 11.93, "PBE0-D3(BJ)": 11.82, "r²SCAN-D4": 12.01, "B2GP-PLYP-D3(BJ)": 11.91, "CCSD(T)": 12.06}, "agreement": "They agree on its sign, and span 0.24 eV (2% of ωB97M-V's).", "of_which_eV": {"zero-point": -0.07, "spin–orbit": 0.0}, "dissociation_energy_of_CrCpF⁺_into_these_in_ωB97M-V_eV": 4.83}, {"dissociative ionisation": "e⁻ + CrCpF → CrCp + F⁺ + 2 e⁻", "eV": {"ωB97M-V": 23.1, "PBE0-D3(BJ)": 23.0, "r²SCAN-D4": 23.25, "B2GP-PLYP-D3(BJ)": 22.97, "CCSD(T)": 23.16}, "agreement": "They agree on its sign, and span 0.28 eV (1% of ωB97M-V's).", "of_which_eV": {"zero-point": -0.07, "spin–orbit": -0.01}, "dissociation_energy_of_CrCpF⁺_into_these_in_ωB97M-V_eV": 16.0}, {"dissociative attachment": "e⁻ + CrCpF → CrCp⁻ + F", "eV": {"ωB97M-V": 4.88, "PBE0-D3(BJ)": 4.63, "r²SCAN-D4": 4.62, "B2GP-PLYP-D3(BJ)": 4.74, "CCSD(T)": 4.87}, "agreement": "They agree on its sign, and span 0.26 eV (5% of ωB97M-V's).", "of_which_eV": {"zero-point": -0.1, "spin–orbit": 0.0}, "dissociation_energy_of_CrCpF⁻_into_these_in_ωB97M-V_eV": 5.69}, {"dissociative attachment": "e⁻ + CrCpF → CrCp + F⁻", "eV": {"ωB97M-V": 2.34, "PBE0-D3(BJ)": 2.35, "r²SCAN-D4": 2.44, "B2GP-PLYP-D3(BJ)": 2.25, "CCSD(T)": 2.49}, "agreement": "They agree on its sign, and span 0.24 eV (10% of ωB97M-V's).", "of_which_eV": {"zero-point": -0.07, "spin–orbit": -0.01}, "dissociation_energy_of_CrCpF⁻_into_these_in_ωB97M-V_eV": 3.15}, {"ion pair": "e⁻ + CrCpF → CrCp⁺ + F⁻ + e⁻", "eV": {"ωB97M-V": 8.6, "PBE0-D3(BJ)": 8.6, "r²SCAN-D4": 8.72, "B2GP-PLYP-D3(BJ)": 8.56, "CCSD(T)": 8.71}, "agreement": "They agree on its sign, and span 0.16 eV (2% of ωB97M-V's).", "of_which_eV": {"zero-point": -0.07, "spin–orbit": 0.0}}]}], "notes": ["In ωB97M-V the lowest dissociative ionisation here is e⁻ + CrCpF → CrF⁺ + Cp + 2 e⁻, at 11.19 eV. Another is lower in r²SCAN-D4.", "In ωB97M-V the lowest dissociative attachment here is e⁻ + CrCpF → CrF + Cp⁻, at 1.43 eV. It's the lowest in the other methods too."]}, "structures": [{"species": "CrCpF", "spin": "quintet", "⟨S²⟩_in_ωB97M-V": 6.02, "spins_relaxed": ["triplet", "quintet"], "in_ωB97X-D3(BJ)": {"parts": [{"part": "Cr", "count": 1, "Hirshfeld_charge_e": 0.58, "Hirshfeld_spin": 3.72}, {"part": "Cp", "count": 1, "distances_Å": {"Cr–C": [2.276, 2.278, 2.295, 2.325, 2.326]}, "Hirshfeld_charge_e": -0.18, "Hirshfeld_spin": 0.2}, {"part": "F", "count": 1, "distances_Å": {"Cr–F": 1.823}, "Hirshfeld_charge_e": -0.39, "Hirshfeld_spin": 0.08}], "angles_degrees": {"Cp–Cr–F": [156]}, "zero_point_energy_eV": 2.328, "atoms_Å": "Cr 0.000 0.000 0.000; C 2.037 0.916 0.448; C 1.996 -0.397 1.020; C 1.908 -1.329 -0.033; C 1.830 -0.597 -1.248; C 1.972 0.785 -0.952; H 2.119 1.840 1.002; H 2.042 -0.626 2.075; H 1.853 -2.403 0.068; H 1.746 -1.025 -2.238; H 1.975 1.592 -1.670; F -1.583 0.388 0.818"}}, {"species": "CrCpF⁺", "spin": "quartet", "⟨S²⟩_in_ωB97M-V": 3.85, "spins_relaxed": ["doublet", "quartet", "sextet"], "starts_relaxed": {"by the learned potential": 28, "by DFT": 4}, "in_ωB97X-D3(BJ)": {"parts": [{"part": "Cr", "count": 1, "Hirshfeld_charge_e": 0.85, "Hirshfeld_spin": 3.01}, {"part": "Cp", "count": 1, "distances_Å": {"Cr–C": [2.161, 2.163, 2.182, 2.192, 2.216]}, "Hirshfeld_charge_e": 0.41, "Hirshfeld_spin": -0.07}, {"part": "F", "count": 1, "distances_Å": {"Cr–F": 1.732}, "Hirshfeld_charge_e": -0.26, "Hirshfeld_spin": 0.06}], "angles_degrees": {"Cp–Cr–F": [151]}, "zero_point_energy_eV": 2.385, "atoms_Å": "Cr 0.000 0.000 0.000; C -2.065 0.593 -0.382; C -1.865 -0.671 -0.990; C -1.507 -1.591 0.023; C -1.501 -0.900 1.270; C -1.851 0.452 1.020; H -2.306 1.515 -0.894; H -1.925 -0.883 -2.049; H -1.246 -2.631 -0.124; H -1.233 -1.320 2.230; H -1.893 1.245 1.754; F 1.487 0.622 0.636"}}, {"species": "CrCpF⁻", "spin": "sextet", "⟨S²⟩_in_ωB97M-V": 8.76, "spins_relaxed": ["doublet", "quartet", "sextet"], "starts_relaxed": {"by the learned potential": 28, "by DFT": 5}, "in_ωB97X-D3(BJ)": {"parts": [{"part": "Cr", "count": 1, "Hirshfeld_charge_e": 0.11, "Hirshfeld_spin": 4.63}, {"part": "Cp", "count": 1, "distances_Å": {"Cr–C": [2.387, 2.396, 2.605, 2.618, 2.727]}, "Hirshfeld_charge_e": -0.62, "Hirshfeld_spin": 0.29}, {"part": "F", "count": 1, "distances_Å": {"Cr–F": 1.92}, "Hirshfeld_charge_e": -0.49, "Hirshfeld_spin": 0.08}], "angles_degrees": {"Cp–Cr–F": [144]}, "zero_point_energy_eV": 2.271, "atoms_Å": "Cr 0.000 0.000 0.000; C -2.006 -1.280 -0.196; C -2.103 -0.539 1.015; C -2.396 0.807 0.679; C -2.470 0.897 -0.728; C -2.240 -0.386 -1.272; H -1.834 -2.345 -0.277; H -2.014 -0.943 2.015; H -2.512 1.625 1.379; H -2.636 1.804 -1.296; H -2.218 -0.639 -2.324; F 1.529 1.051 -0.494"}}], "notes_on_the_results": {"doubts": ["In the reference determinant of B2GP-PLYP-D3(BJ), CrCpF⁺ at the neutral's structure is a mixture of spins (⟨S²⟩ is 4.11, against 3.75 for a pure quartet), which makes B2GP-PLYP-D3(BJ) less sure."]}, "run_times": ["ωB97X-D3(BJ) relaxations of a neutral species, with its vibrations, and its single points in four functionals and with spin–orbit coupling, and its ions at that structure, its Hartree–Fock orbitals and its dipole in small fields, in PySCF, 2 runs (11 to 12 atoms): 972 to 2,140 s each on 8 vCPUs (AMD EPYC).", "CCSD(T) in a quadruple-zeta basis, in PySCF, 12 runs (11 to 12 atoms): 933 to 5,988 s each on 16 vCPUs (AMD EPYC, Intel Xeon).", "search over the ions' shapes, conformers and spins, with the learned potential OrbMol-v2, 3 runs (10 to 12 atoms): 28 to 58 s each on 4 vCPUs (AMD EPYC, Intel Xeon).", "ωB97X-D3(BJ) relaxations of a cation, with its vibrations, and its single points in four functionals and with spin–orbit coupling, in PySCF, 2 runs (11 to 12 atoms): 617 to 1,195 s each on 8 vCPUs (AMD EPYC, Intel Xeon).", "ωB97X-D3(BJ) relaxations of an anion, with its vibrations, and its single points in four functionals and with spin–orbit coupling, in PySCF, 2 runs (11 to 12 atoms): 1,288 to 2,089 s each on 8 vCPUs (Intel Xeon).", "ωB97X-D3(BJ) relaxations of a neutral species, with its vibrations, and its single points in four functionals and with spin–orbit coupling, and its ions at that structure, its Hartree–Fock orbitals and its dipole in small fields, in PySCF, 3 runs (1 to 10 atoms): 14 to 519 s each on 4 vCPUs (AMD EPYC).", "CCSD(T) in a quadruple-zeta basis, in PySCF, 6 runs (2 to 10 atoms): 43 to 487 s each on 8 vCPUs (AMD EPYC, Intel Xeon).", "ωB97X-D3(BJ) relaxations of a cation, with its vibrations, and its single points in four functionals and with spin–orbit coupling, in PySCF, 3 runs (1 to 10 atoms): 10 to 537 s each on 4 vCPUs (AMD EPYC).", "ωB97X-D3(BJ) relaxations of an anion, with its vibrations, and its single points in four functionals and with spin–orbit coupling, in PySCF, 3 runs (1 to 10 atoms): 13 to 441 s each on 4 vCPUs (AMD EPYC).", "CCSD(T) in a quadruple-zeta basis, in PySCF, 3 runs (1 atoms): 7 to 8 s each on 4 vCPUs (AMD EPYC)."]}